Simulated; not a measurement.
{"material": "amorphous SiO₂/largely crystalline HfO₂ with an oxide layer of 50% Ra and 50% Zr, at 10.9×10¹⁴ cations/cm²", "family": "thinner and thicker dipole layers between amorphous silica and largely crystalline hafnia", "design": {"dopant": "Ra", "codopant": "Zr", "share": 50, "cations": 12}, "added_cations_1e14_per_cm2": {"Ra": 5.44, "Zr": 5.44}, "method": "Learned potentials made this structure. NEP89 quenched the two films, and PET-MAD relaxed them, and then, with every mass set to 25 u, melted the middle of the stack at 5000 K, held it at 3200 K for 4.5 ps, cooled it to 1400 K in 9 ps and then to 100 K, and relaxed it. r²SCAN at 500 eV (PAW, Γ point, dipole correction) then relaxed it for up to 12 steps, towards 0.12 eV/Å. Atoms tagged 0 stayed where the potentials put them, and those tagged 2 moved as one body. The undoped stacks' and crystalline oxides' values were calculated beforehand in the DFT code, with the same PAW files. A threshold shift is the vacuum step of a blank, which is the same stack with a layer of HfO₂, less this stack's. The blank's layer has as many cations as this one. What HSE06 adds to the blank is taken from a blank with eight. No cell was tested for whether bonds still join the silica to the hafnia.", "check_against_measurements": "At this dose the method failed its check. With La, Al and Y, mean shifts from the blank were 0.37 V off, where predicting no shift gives 0.29, though the three came out in the measured order. From the stack with no layer, which wasn't the check's zero, they were 0.20 V off. The measured values were interpolated or scaled from other doses, and the other elements and quantities are unchecked at this one. No measured shift was compared for Ra. No measured shift was compared for Zr.", "limits": "There is no silicon channel, gate metal or fixed charge, and the layer was put at the interface by hand. The potentials have no explicit long-range electrostatics. PET-MAD's energies favour large dipoles more than r²SCAN's do, so it probably exaggerates differences between layers. The slab's free faces can set its gap. The melt's height is fixed by an assumed volume for each oxide, which the added thickness mostly repeats.", "note": "This is one small glass. Its step scatters from glass to glass by 0.6 to 1.2 V, depending on the layer, so only the mean of many is a prediction. A state's shares are as the DFT code divides it among the atoms, and another division would give other shares.", "zero_of_the_shifts": "The blank only adds HfO₂ to HfO₂, which should shift nothing, yet its vacuum step lies 0.41 ± 0.05 V from that of the stack with no layer, for an unknown cause. So the zero of these shifts is unsure by about that much, and those from the blank were mostly more negative than the measured ones.", "threshold_shift_of_all_cells_V": {"mean": -0.946, "standard_error": 0.072, "cells": 127, "mean_from_the_stack_with_no_layer": -0.534}, "r2SCAN": {"vacuum_step_hafnia_less_silica_eV": -1.63, "slab_gap_eV": 4.003, "highest_filled_state_shares": {"O": 0.94, "Si": 0.0, "Hf": 0.01, "Zr": 0.02, "Ra": 0.03}, "lowest_empty_state_shares": {"O": 0.4, "Si": 0.0, "Hf": 0.6, "Zr": 0.0, "Ra": 0.0}, "threshold_shift_V": -0.119, "largest_force_left_eV_per_angstrom": 0.109, "dopants": {"Ra": {"effective_coordination_number": 6.56, "oxygen_bond_angstrom": 2.838, "share_of_its_oxygens_on_Si": 0.45, "share_of_its_oxygens_on_Hf": 0.39}, "Zr": {"effective_coordination_number": 5.42, "oxygen_bond_angstrom": 2.094, "share_of_its_oxygens_on_Si": 0.48, "share_of_its_oxygens_on_Hf": 0.28}}, "Si_O_Si_bridges": 41, "oxygens_on_one_Si": 14, "O_O_bonds": 0}, "structure_from_the_learned_potentials": {"cell_angstrom": [10.5, 10.5, 31.0], "elements": "O Si O O O Si Si Si Si O O Si O O O O Si O O O O O O Si O Si O O O O O Si O O O O Si O O Si O O Si O Si Si O O O Si Si Si Si O Si Si O Si O O O Si Si O O O O O O O O O O Hf O O O Hf Hf Hf O O O Hf O O O O Hf Hf Hf Hf O Hf Hf O O O O O Hf Hf O O O Hf Hf Hf O O O O O O O Hf O O O O O O O Hf O O Hf Hf Hf O O Hf O O O O Hf O O O O O O Hf Zr O Zr Ra O O O Zr O O O O O O O Ra Ra Zr Ra O O Zr Ra Zr Ra O O O O O", "tags": "100111011111110000011000110101110111101010111000010100011101000001110001222211122121211111112122112221212221222211121112211212122111221122112212111111111111111111111111111111", "positions_angstrom": [[10.251, 8.642, 12.741], [4.524, 10.298, 5.704], [1.972, 4.996, 6.25], [3.678, 0.296, 9.66], [4.049, 6.447, 13.82], [4.976, 2.224, 13.21], [3.104, 3.962, 6.82], [1.05, 8.604, 11.79], [8.647, 8.969, 12.809], [0.705, 8.348, 10.26], [8.508, 4.183, 13.207], [1.244, 1.083, 12.012], [4.436, 2.984, 9.969], [7.626, 4.484, 10.813], [4.598, 0.019, 7.342], [3.506, 0.895, 5.041], [0.924, 6.164, 6.715], [7.426, 4.479, 6.097], [9.435, 8.549, 8.414], [2.072, 7.565, 12.442], [8.143, 9.8, 11.526], [1.912, 10.171, 6.646], [0.801, 6.593, 8.284], [9.848, 1.529, 6.048], [1.887, 10.021, 12.079], [8.438, 4.707, 14.792], [3.828, 8.836, 5.48], [7.976, 2.007, 11.644], [4.62, 3.964, 6.153], [5.896, 1.367, 14.227], [7.038, 6.655, 9.457], [10.324, 7.449, 9.235], [3.237, 8.404, 7.998], [8.516, 10.023, 14.037], [4.568, 1.285, 11.932], [8.67, 7.388, 18.216], [3.75, 1.637, 10.572], [7.57, 10.186, 7.297], [5.996, 3.431, 12.673], [2.565, 8.672, 6.524], [10.305, 0.847, 11.342], [9.697, 3.078, 6.455], [7.521, 3.505, 12.086], [4.047, 7.029, 21.266], [5.637, 7.161, 10.195], [2.15, 1.126, 5.924], [9.974, 0.565, 7.361], [9.91, 5.659, 6.331], [6.497, 2.114, 6.684], [4.67, 4.408, 9.178], [7.138, 0.727, 6.114], [8.73, 0.725, 11.017], [8.919, 4.444, 6.803], [8.658, 4.427, 8.421], [4.135, 9.626, 8.627], [8.144, 5.458, 9.627], [5.159, 8.591, 9.483], [3.593, 6.435, 15.406], [6.092, 4.233, 8.299], [2.204, 1.948, 11.011], [2.488, 2.455, 6.82], [8.942, 10.105, 8.179], [6.124, 3.7, 6.756], [1.508, 7.546, 6.041], [8.492, 1.073, 5.269], [5.685, 7.334, 11.797], [8.585, 0.543, 9.445], [9.467, 6.346, 10.071], [3.309, 4.565, 8.285], [6.03, 0.002, 5.168], [0.724, 1.404, 5.191], [4.709, 5.796, 9.989], [3.717, 2.653, 24.141], [5.467, 3.77, 24.423], [0.22, 5.18, 23.941], [5.46, 5.141, 25.892], [0.235, 8.715, 20.228], [7.337, 0.004, 21.816], [7.417, 5.334, 21.801], [7.22, 1.187, 25.532], [7.217, 10.43, 23.95], [9.392, 1.085, 21.368], [1.966, 10.391, 25.904], [5.615, 3.044, 20.31], [7.214, 7.904, 24.133], [5.499, 9.737, 22.206], [2.041, 9.027, 22.308], [2.51, 7.703, 15.388], [2.245, 7.961, 20.474], [3.608, 0.083, 21.791], [0.229, 4.941, 21.844], [7.08, 0.398, 18.287], [3.705, 5.181, 23.941], [8.908, 2.727, 20.162], [8.97, 3.769, 24.425], [8.963, 5.144, 25.892], [3.313, 9.662, 20.044], [4.246, 1.803, 21.028], [8.972, 10.391, 25.902], [5.467, 10.392, 25.905], [5.464, 9.022, 24.432], [3.543, 5.181, 21.822], [3.714, 10.429, 23.948], [4.993, 6.938, 16.038], [0.219, 2.654, 24.143], [3.71, 6.432, 25.526], [1.967, 3.771, 24.429], [0.229, 10.215, 21.798], [0.218, 10.432, 23.944], [0.213, 7.906, 24.136], [5.471, 2.334, 25.952], [1.959, 7.584, 25.956], [0.193, 3.612, 20.423], [5.506, 4.313, 22.181], [7.029, 1.804, 21.088], [3.718, 1.184, 25.532], [9.589, 3.57, 18.223], [9.251, 6.323, 21.292], [7.389, 4.158, 20.186], [1.97, 2.334, 25.959], [5.465, 7.582, 25.954], [6.817, 6.9, 20.658], [5.836, 8.101, 18.329], [7.212, 6.434, 25.521], [5.974, 5.46, 18.116], [7.21, 5.18, 23.937], [5.0, 6.652, 19.404], [8.965, 9.022, 24.428], [0.219, 1.183, 25.532], [1.733, 0.953, 21.499], [7.521, 9.665, 19.926], [8.651, 7.924, 20.151], [7.221, 2.655, 24.138], [8.96, 7.584, 25.953], [1.662, 6.106, 21.054], [2.018, 3.96, 22.36], [1.963, 9.022, 24.429], [3.712, 7.905, 24.142], [5.966, 2.026, 18.607], [2.564, 10.248, 14.755], [1.964, 5.142, 25.903], [8.968, 2.334, 25.959], [8.863, 9.113, 22.226], [0.213, 6.436, 25.526], [3.225, 8.756, 13.705], [8.908, 3.947, 22.313], [6.116, 7.16, 13.81], [10.093, 8.98, 15.826], [1.102, 1.839, 13.4], [5.74, 10.442, 16.837], [9.754, 5.589, 15.13], [6.711, 10.259, 15.092], [4.118, 4.528, 19.971], [5.214, 9.034, 14.013], [0.689, 3.204, 15.88], [3.088, 7.176, 18.796], [8.833, 1.308, 18.709], [8.249, 3.343, 15.665], [7.954, 7.57, 13.061], [0.628, 5.468, 17.484], [5.258, 3.459, 16.319], [2.004, 1.702, 15.369], [1.263, 4.724, 13.401], [7.063, 5.599, 15.049], [2.898, 5.119, 15.967], [6.894, 6.95, 17.071], [3.506, 9.498, 17.356], [9.54, 2.2, 16.794], [2.188, 2.304, 19.345], [3.225, 1.811, 16.896], [3.69, 2.76, 14.033], [8.14, 0.505, 16.488], [0.545, 0.732, 16.565], [7.223, 8.268, 15.566]]}, "structure_after_r2SCAN": {"cell_angstrom": [10.5, 10.5, 31.0], "elements": "O Si O O O Si Si Si Si O O Si O O O O Si O O O O O O Si O Si O O O O O Si O O O O Si O O Si O O Si O Si Si O O O Si Si Si Si O Si Si O Si O O O Si Si O O O O O O O O O O Hf O O O Hf Hf Hf O O O Hf O O O O Hf Hf Hf Hf O Hf Hf O O O O O Hf Hf O O O Hf Hf Hf O O O O O O O Hf O O O O O O O Hf O O Hf Hf Hf O O Hf O O O O Hf O O O O O O Hf Zr O Zr Ra O O O Zr O O O O O O O Ra Ra Zr Ra O O Zr Ra Zr Ra O O O O O", "tags": "100111011111110000011000110101110111101010111000010100011101000001110001222211122121211111112122112221212221222211121112211212122111221122112212111111111111111111111111111111", "positions_angstrom": [[10.52, 8.5, 12.744], [4.524, 10.298, 5.704], [1.972, 4.996, 6.25], [3.724, 0.322, 9.642], [4.422, 6.251, 13.809], [5.259, 2.049, 13.209], [3.104, 3.962, 6.82], [1.291, 8.498, 11.743], [8.916, 8.839, 12.745], [0.794, 8.297, 10.236], [8.787, 3.98, 13.231], [1.42, 0.962, 12.014], [4.493, 3.008, 9.989], [7.772, 4.443, 10.879], [4.598, 0.019, 7.342], [3.506, 0.895, 5.041], [0.924, 6.164, 6.715], [7.426, 4.479, 6.097], [9.435, 8.549, 8.414], [2.34, 7.442, 12.332], [8.454, 9.682, 11.459], [1.912, 10.171, 6.646], [0.801, 6.593, 8.284], [9.848, 1.529, 6.048], [2.078, 9.932, 11.941], [8.822, 4.486, 14.814], [3.828, 8.836, 5.48], [8.143, 1.913, 11.647], [4.62, 3.964, 6.153], [6.207, 1.169, 14.186], [7.035, 6.598, 9.49], [10.337, 7.458, 9.239], [3.237, 8.404, 7.998], [8.787, 9.865, 13.981], [4.842, 1.216, 11.858], [9.206, 7.075, 18.193], [3.896, 1.626, 10.601], [7.57, 10.186, 7.297], [6.222, 3.329, 12.742], [2.565, 8.672, 6.524], [10.508, 0.846, 11.24], [9.697, 3.078, 6.455], [7.736, 3.409, 12.124], [4.672, 6.684, 21.313], [5.656, 7.162, 10.23], [2.15, 1.126, 5.924], [9.974, 0.565, 7.361], [9.91, 5.659, 6.331], [6.497, 2.114, 6.684], [4.678, 4.423, 9.184], [7.138, 0.727, 6.114], [8.925, 0.666, 10.998], [8.919, 4.444, 6.803], [8.658, 4.427, 8.421], [4.135, 9.626, 8.627], [8.173, 5.438, 9.662], [5.161, 8.581, 9.482], [4.014, 6.202, 15.413], [6.092, 4.233, 8.299], [2.394, 1.956, 11.142], [2.488, 2.455, 6.82], [8.942, 10.105, 8.179], [6.124, 3.7, 6.756], [1.508, 7.546, 6.041], [8.492, 1.073, 5.269], [5.738, 7.37, 11.821], [8.62, 0.55, 9.438], [9.474, 6.362, 10.055], [3.309, 4.565, 8.285], [6.03, 0.002, 5.168], [0.724, 1.404, 5.191], [4.705, 5.801, 10.012], [4.367, 2.301, 24.192], [6.117, 3.417, 24.474], [0.87, 4.828, 23.992], [6.11, 4.788, 25.943], [0.853, 8.356, 20.284], [7.976, -0.378, 21.849], [8.063, 4.968, 21.82], [7.87, 0.834, 25.583], [7.867, 10.078, 24.001], [10.005, 0.677, 21.371], [2.616, 10.038, 25.955], [6.228, 2.653, 20.399], [7.864, 7.552, 24.184], [6.142, 9.353, 22.28], [2.67, 8.646, 22.371], [2.877, 7.417, 15.376], [2.857, 7.59, 20.525], [4.237, -0.299, 21.815], [0.868, 4.554, 21.875], [7.528, 0.005, 18.293], [4.355, 4.828, 23.992], [9.508, 2.333, 20.176], [9.62, 3.416, 24.476], [9.613, 4.791, 25.944], [3.971, 9.268, 20.088], [4.858, 1.431, 21.109], [9.622, 10.039, 25.953], [6.117, 10.039, 25.956], [6.114, 8.669, 24.484], [4.186, 4.832, 21.858], [4.364, 10.077, 24.0], [5.404, 6.742, 16.037], [0.869, 2.301, 24.194], [4.36, 6.079, 25.577], [2.617, 3.419, 24.48], [0.86, 9.836, 21.835], [0.868, 10.079, 23.996], [0.863, 7.553, 24.187], [6.121, 1.981, 26.003], [2.609, 7.232, 26.007], [0.802, 3.205, 20.504], [6.151, 3.95, 22.259], [7.646, 1.447, 21.202], [4.368, 0.832, 25.583], [10.216, 3.14, 18.306], [9.881, 5.945, 21.287], [8.01, 3.789, 20.222], [2.62, 1.981, 26.01], [6.115, 7.229, 26.005], [7.446, 6.538, 20.67], [6.407, 7.873, 18.347], [7.862, 6.082, 25.572], [6.502, 5.237, 18.076], [7.86, 4.827, 23.988], [5.599, 6.392, 19.42], [9.615, 8.669, 24.48], [0.869, 0.83, 25.584], [2.355, 0.552, 21.518], [8.121, 9.284, 19.976], [9.24, 7.55, 20.136], [7.871, 2.302, 24.19], [9.61, 7.231, 26.004], [2.301, 5.748, 21.141], [2.666, 3.606, 22.419], [2.613, 8.669, 24.48], [4.362, 7.552, 24.193], [6.5, 1.679, 18.684], [2.889, 9.941, 14.649], [2.614, 4.789, 25.954], [9.618, 1.982, 26.01], [9.498, 8.744, 22.307], [0.863, 6.083, 25.577], [3.593, 8.46, 13.638], [9.538, 3.601, 22.385], [6.467, 6.99, 13.844], [10.508, 8.631, 15.658], [1.287, 1.567, 13.468], [6.132, 10.232, 16.855], [10.125, 5.392, 15.115], [7.048, 10.07, 15.098], [4.788, 4.185, 20.033], [5.553, 8.834, 14.102], [1.086, 2.907, 15.874], [3.658, 6.83, 18.835], [9.253, 0.951, 18.735], [8.678, 3.156, 15.752], [8.182, 7.438, 12.913], [1.075, 5.133, 17.388], [5.722, 3.142, 16.366], [2.367, 1.384, 15.386], [1.857, 4.383, 13.443], [7.447, 5.392, 15.066], [3.383, 4.846, 15.933], [7.391, 6.71, 17.016], [3.915, 9.166, 17.316], [9.979, 1.871, 16.805], [2.79, 2.0, 19.356], [3.624, 1.491, 16.871], [3.958, 2.525, 14.038], [8.539, 0.215, 16.5], [0.939, 0.404, 16.556], [7.617, 8.049, 15.514]]}, "run_times": ["melt and quench of 2 cells with the learned potential PET-MAD, 64 runs (174 atoms): 2,303 to 6,166 s each on 4 vCPUs (AMD EPYC, Intel Xeon).", "r²SCAN relaxation, 127 runs (174 atoms): 258 to 2,136 s each on 16 vCPUs (AMD EPYC, Intel Xeon).", "HSE06 single point, 4 runs (174 atoms): 678 to 1,135 s each on 16 vCPUs (AMD EPYC)."]}